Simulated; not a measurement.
{"formula": "MgSe2O5", "space_group": "Pbcn", "property": "relaxed structure and formation energy", "method": {"name": "r²SCAN", "program": "dft", "known_error": "On oxides and halides in our tests, it missed measured formation enthalpies by 0.07 eV per atom and volumes by 1% on average. Its competing phases and elements may have used any of our builds. Put on one zero, their energies agreed within 0.13 meV per atom in nine of ten, but about one magnetic run in fifty ended in another state."}, "notes": ["A learned potential took the relaxation's first steps, and DFT finished it. No distortion of lower symmetry was looked for, except any that an order of spins or orbitals brings, so the crystal may be unstable against one.", "The hull is built from a list of measured and predicted phases of these elements, in the same method. Most of those were relaxed by a learned potential and then loosely by DFT, which in a few left the potential's cell as it was.", "A label such as O1 counts that element's sites, in the structure's order.", "The formation energy is relative to hcp Mg, trigonal Se and O₂ molecules.", "Our list of phases has no other structure of this formula, so none was compared.", "The gap in r²SCAN is typically 20 to 30% too narrow, by our tests."], "values": {"formation_energy_eV_per_atom": -1.415, "energy_above_hull_meV_per_atom": 0, "cohesive_energy_eV_per_atom": 4.04, "band_gap_eV": 3.51, "gap_is_direct": true, "least_direct_gap_eV": 3.51, "density_g_per_cm3": 4.06, "volume_Å3_per_atom": 13.39, "magnetic_order": "none", "dimensions_of_bonding": 3, "is_polar": false, "nearest_neighbours_Å": {"Se–O": 1.67, "Mg–O": 2.1}, "neighbours": {"Mg": "6 O at 2.10 Å [MgO₆ octahedron, angles 78 to 105°]", "Se": "3 O (1 at 1.67, 1 at 1.69 and 1 at 1.84 Å) [SeO₃ trigonal pyramid]", "O1": "2 Se at 1.84 Å (122° apart)", "O2": "1 Se at 1.69 Å and 2 Mg at 2.10 Å", "O3": "1 Se at 1.67 Å and 1 Mg at 2.10 Å"}, "shortest_distances_of_other_pairs_Å": {"Mg–Mg": 3.27}, "lowest_mixture_of_other_formulas": [{"formula": "MgSeO3", "space_group": "C2/c", "share_of_atoms": 0.625, "formation_energy_eV_per_atom": -1.79, "structure_is_by_analogy": true}, {"formula": "SeO2", "space_group": "P4_2/mbc", "share_of_atoms": 0.375, "formation_energy_eV_per_atom": -0.705, "structure_is_from": "the Materials Project"}], "energy_above_that_mixture_meV_per_atom": -31}, "structure": {"cell": {"a": 6.825, "b": 10.39, "c": 6.044}, "sites": [["Mg", "4c", 0, 0.0601, 0.25], ["Se", "8d", 0.1329, 0.3456, 0.0304], ["O", "4c", 0, 0.4315, 0.25], ["O", "8d", 0.1576, 0.0679, 0.5477], ["O", "8d", 0.1912, 0.2086, 0.1572]], "relaxed_in": "r²SCAN", "before_relaxation": {"source": "a calculated one from the Materials Project", "space_group": "Pbcn", "cell": {"a": 6.826, "b": 10.395, "c": 6.018}, "sites": [["Mg", "4c", 0, 0.0605, 0.25], ["Se", "8d", 0.1326, 0.3457, 0.0291], ["O", "4c", 0, 0.4317, 0.25], ["O", "8d", 0.1577, 0.0674, 0.5474], ["O", "8d", 0.1918, 0.2085, 0.1579]]}}, "notes_on_the_results": {"notes": ["Through its 6 O, Mg shares edges with 2 Mg, and corners with 6 Se. Through its 3 O, Se shares corners with 3 Mg and 1 Se (Se–O–Se 122°).", "The relaxed crystal is itself among the listed phases, one from the Materials Project, and the Materials Project or the COD lists a sample in its space group.", "No moments survive from a start with parallel spins.", "The band gap is direct, at Γ."]}, "run_times": {"relaxation_and_ground_state": ["The learned potential PET-MAD, first guess at the structure, which DFT may not use (32 atoms): 12 s on 4 vCPUs (AMD EPYC).", "r²SCAN single point (32 atoms, 24 k-points, spin-polarised): 34 s on 4 vCPUs (AMD EPYC).", "r²SCAN single point (32 atoms, 90 k-points): 10 s on 16 vCPUs (AMD EPYC).", "r²SCAN relaxation (32 atoms, 24 k-points, 7 steps): 12 s on 16 vCPUs (AMD EPYC).", "r²SCAN single point with band energies (32 atoms, 24 k-points, bands at 57 k-points): 14 s on 16 vCPUs (AMD EPYC).", "r²SCAN single point with band energies (32 atoms, 24 k-points, bands at 4 k-points): 18 s on 4 vCPUs (AMD EPYC).", "Together these used 14 vCPU-minutes."]}}